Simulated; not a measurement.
{"formula": "Rb2Ac2PaS6", "space_group": "C2/m", "property": "Bader charges", "method": {"name": "r²SCAN+rVV10, with Bader's analysis of the density", "program": "our DFT code", "known_error": "In our tests on over 100 crystals, our DFT code's and VASP's mean charges of an element differed by 0.01 e in the median, and by about 0.3 e at most, in perchlorates, where our DFT code's match a calculation with all the electrons."}, "notes": ["A Bader charge is not an oxidation state: in a salt it's usually smaller, and in an alloy it also counts how the atoms share the space.", "Our own script averages the atoms' charges, and gives any maximum of the density on a bond between two like atoms of a non-metal or metalloid to those atoms.", "The values leave out spin–orbit coupling.", "The remaining notes are on the crystal's structure and ground state.", "Few compounds of Pa have been made, so a missing competing phase is likelier than usual.", "A partly filled 5f shell has several states in r²SCAN, and a calculation can end in one that is up to 0.1 eV per atom above the lowest, with another gap and another ranking of the magnetic orders.", "r²SCAN puts the filled 5f levels of protactinium too high and the empty ones too low, so the real gap may be much wider than r²SCAN's.", "With spin–orbit coupling a gap in r²SCAN+rVV10 is usually too narrow, so it needn't be nearer the real one than the gap without.", "r²SCAN+rVV10 can choose the wrong magnetic order, or give one to a crystal that really has none."], "caution": "The crystal's structure or ground state is in some doubt; see the notes after the results.", "structure": {"cell": {"a": 7.532, "b": 12.854, "c": 8.076, "beta": 108.04}, "sites": [["Rb", "4g", 0, 0.17, 0], ["Ac", "4h", 0, 0.3351, 0.5], ["Pa", "2c", 0, 0, 0.5], ["S", "4i", 0.239, 0, 0.3034], ["S", "8j", 0.2196, 0.1573, 0.6953]], "relaxed_in": "r²SCAN+rVV10", "starting_structure": "a calculated one from the Alexandria database"}, "values": {"mean_charges_e": {"Rb": 0.82, "Ac": 2.06, "Pa": 2.25, "S": -1.34}, "mean_basin_volumes_Å3": {"Rb": 29.7, "Ac": 25.4, "Pa": 20.6, "S": 36.7}}, "ground_state": {"method": "r²SCAN+rVV10", "program": "our DFT code", "energy_above_hull_meV_per_atom": 66, "magnetic_order": "ferromagnetic", "kind_of_order_is_decided_in_this_method": false}, "notes_on_the_results": {"notes": ["The basins leave out 6% of the cell, where the density is under 0.001 electrons per bohr³.", "The remaining notes are on the crystal's structure and ground state.", "The ground state's moments on protactinium are the spins alone, without the orbital moments that spin–orbit coupling brings. The real moments on protactinium, and their order, may be quite different, or they may vanish.", "The magnetic order is undecided, since the lowest states are too close to rank with confidence. The spins lie 7.4 Å or more apart and hardly couple, so they would be paramagnetic at all but the lowest temperatures."]}, "run_times": {"this_property": ["Our DFT code, r²SCAN+rVV10 single point with Bader charges (11 atoms, 108 k-points, spin-polarised): 58 s on 16 vCPUs (Intel Xeon)."]}}